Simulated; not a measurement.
{"formula": "SrPdAu", "space_group": "Imma", "property": "relaxed structure and formation energy", "method": {"name": "r²SCAN", "program": "dft", "known_error": "On alloys and other crystals with few anions or none in our tests, it missed measured formation enthalpies by 0.05 eV per atom and volumes by 1.5% on average. Its competing phases and elements may have used any of our builds. Put on one zero, their energies agreed within 0.13 meV per atom in nine of ten, but about one magnetic run in fifty ended in another state."}, "notes": ["A learned potential took the relaxation's first steps, and DFT finished it. No distortion of lower symmetry was looked for, except any that an order of spins or orbitals brings, so the crystal may be unstable against one.", "The values with spin–orbit coupling rest on a further run, with no atom moved. All the others leave it out.", "The hull is built from a list of measured and predicted phases of these elements, in the same method. Most of those were relaxed by a learned potential and then loosely by DFT, which in a few left the potential's cell as it was.", "In our tests the cohesive energies of 22 transition metals missed by 0.4 eV per atom on average, and a compound carries its elements' errors in proportion.", "The states at the Fermi level are averaged over about 0.1 eV.", "The formation energy is relative to fcc Sr (ferromagnetic in r²SCAN, unlike the real metal; the moments lower that metal by about 8 meV per Sr atom), fcc Pd (ferromagnetic in r²SCAN, unlike the real metal; the moments lower that metal by about 10 meV per Pd atom) and fcc Au.", "Our list of phases has no other structure of this formula, so none was compared."], "structure": {"cell": {"a": 5.639, "b": 5.708, "c": 7.968}, "sites": [["Sr", "4e", 0, 0.25, 0.6265], ["Pd", "4a", 0, 0, 0], ["Au", "4c", 0.25, 0.25, 0.25]], "relaxed_in": "r²SCAN", "before_relaxation": {"source": "a calculated one from the Alexandria database", "space_group": "Imma", "cell": {"a": 5.682, "b": 5.773, "c": 8.05}, "sites": [["Sr", "4e", 0, 0.25, 0.6267], ["Pd", "4a", 0, 0, 0], ["Au", "4c", 0.25, 0.25, 0.25]]}}, "values": {"formation_energy_eV_per_atom": -0.707, "energy_above_hull_meV_per_atom": 20, "cohesive_energy_eV_per_atom": 3.81, "band_gap_eV": 0.0, "states_at_fermi_level_per_eV_per_atom": 0.24, "unenhanced_sommerfeld_coefficient_mJ_per_K2_per_mol_of_atoms": 0.56, "density_g_per_cm3": 10.13, "volume_Å3_per_atom": 21.37, "magnetic_order": "none", "formation_energy_with_spin_orbit_eV_per_atom": -0.716, "band_gap_with_spin_orbit_eV": 0.0, "states_at_fermi_level_with_spin_orbit_per_eV_per_atom": 0.21, "dimensions_of_bonding": 3, "is_polar": false, "nearest_neighbours_Å": {"Au–Au": 2.82, "Pd–Au": 2.83, "Sr–Pd": 3.3}, "neighbours": {"Sr": "6 Pd (2 at 3.30 and 4 at 3.32 Å), 6 Au (2 at 3.31 and 4 at 3.33 Å) and 4 Sr (2 at 3.44 and 2 at 3.49 Å)", "Pd": "4 Au at 2.83 Å, 2 Pd at 2.85 Å and 6 Sr (2 at 3.30 and 4 at 3.32 Å) [icosahedron]", "Au": "2 Au at 2.82 Å, 4 Pd at 2.83 Å and 6 Sr (2 at 3.31 and 4 at 3.33 Å) [icosahedron]"}, "lowest_mixture_of_other_formulas": [{"formula": "SrAu2", "space_group": "Imma", "share_of_atoms": 0.5, "formation_energy_eV_per_atom": -0.793, "structure_is_from": "the Materials Project"}, {"formula": "SrPd2", "space_group": "Fd-3m", "share_of_atoms": 0.5, "formation_energy_eV_per_atom": -0.661, "structure_is_from": "the Materials Project"}], "energy_above_that_mixture_meV_per_atom": 20}, "notes_on_the_results": {"notes": ["The relaxed crystal is itself among the listed phases, one from Alexandria.", "No lower state came from starting with parallel spins.", "Its electrons could fill whole bands, but these overlap the next by at least 1.23 eV."]}, "run_times": {"relaxation_and_ground_state": ["The learned potential PET-MAD, first guess at the structure, which DFT may not use (6 atoms): 12 s on 4 vCPUs (AMD EPYC).", "r²SCAN single point, 5 runs (6 atoms): from 7 s (288 k-points, light settings) to 16 s (9×9×9 k-mesh) on 4 vCPUs (AMD EPYC), summing to 57 s.", "r²SCAN relaxation (6 atoms, 300 k-points, 6 steps): 22 s on 4 vCPUs (AMD EPYC).", "r²SCAN single point with band energies (6 atoms, 7×7×7 k-mesh, bands at 244 k-points): 17 s on 4 vCPUs (AMD EPYC).", "r²SCAN single point with density of states (6 atoms, 5×5×5 k-mesh, 10×10×10 k-mesh for the density of states): 17 s on 4 vCPUs (AMD EPYC).", "r²SCAN+SOC single point with density of states (6 atoms, 5×5×5 k-mesh, 10×10×10 k-mesh for the density of states): 17 s on 16 vCPUs (AMD EPYC).", "Together these used 13 vCPU-minutes."]}}